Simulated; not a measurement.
{"formula": "NaBa2Nb5O15", "space_group": "P4bm", "property": "orbital make-up of the electronic states", "method": {"name": "r²SCAN, with Löwdin's projections of the states", "program": "our DFT code", "known_error": "In our tests on 61 crystals, our DFT code and VASP agreed within 0.05 eV on a centre and 1 point on a share nine times in ten, but another choice of orbitals often changes a share by 10 to 60% of itself, and typically moves a centre by 0.1 eV, or by 0.3 for an early metal's d and 0.7 for a metal's p."}, "notes": ["Our DFT code projects the states on free atoms' orbitals, made orthogonal by Löwdin's method, and our own script averages over energy, so counts and shares are approximate.", "A shell's centre is the mean energy of the middle 80% of its filled states, over all its element's atoms, and its marks are the means around their 10% and 90% points. Its count includes its share of the bonds, so a formally empty shell has one too.", "What a shell has below the lowest energy that is counted, as in the 2s bands of N, O and F, is left out, so its count can be short.", "Energies are from the valence-band top, and states are counted down to −12 eV, or −17 for Ba 5p. A shell may have gaps between its marks, so its centre is a mean and needn't be a level. Weight in a distant band can pull a mark far out, and the centre too.", "The shares of the highest filled and the lowest empty state are means over any states that are degenerate with them. Those within 0.3 eV can differ, since a flatter band nearby can outweigh that state.", "The rest of the states lies in shells that aren't named, such as most elements' outer s, or in no orbital, as between the atoms. Most metals' empty p shells aren't projected on, so their neighbours' counts and shares take in part of that weight.", "The empty d shell of Ba is projected on for the shares, and not for the counts.", "The d shell of Ba is wide enough to take in part of the neighbours' states, so its weight in the filled states can be too high.", "These states are calculated without spin–orbit coupling, which would split Ba 5p.", "The remaining notes are on the crystal's structure and ground state.", "In a wide-gap oxide of Ti, V, Nb, Ta, Mo or W, the gap in r²SCAN is typically 0 to 15% below the measured edge of absorption, by our tests."], "values": {"filled_shells": {"Ba 5p": {"electrons_per_atom": 5.9, "centre_eV": -10.82, "lower_mark_eV": -11.0, "upper_mark_eV": -10.1}, "Nb 4d": {"electrons_per_atom": 2.5, "centre_eV": -3.62, "lower_mark_eV": -5.0, "upper_mark_eV": -1.9}, "O 2p": {"electrons_per_atom": 4.9, "centre_eV": -2.21, "lower_mark_eV": -4.4, "upper_mark_eV": -0.6}}, "shares_within_0.3_eV_of_the_valence_band_top_percent": {"O 2p": 98, "Nb 4d": 1, "the rest": 1}, "shares_within_0.3_eV_of_the_conduction_band_bottom_percent": {"Nb 4d": 84, "O 2p": 12, "Ba 5d": 1, "the rest": 3}, "shares_of_the_highest_filled_state_percent": {"O 2p": 99, "the rest": 1}, "shares_of_the_lowest_empty_state_percent": {"Nb 4d": 88, "O 2p": 8, "the rest": 3}}, "structure": {"cell": {"a": 12.474, "c": 4.058}, "sites": [["Na", "2a", 0, 0, 0.0049], ["Ba", "4c", 0.1715, 0.6715, 0.0534], ["Nb", "2b", 0.5, 0, 0.5399], ["Nb", "8d", 0.0751, 0.2087, 0.5444], ["O", "2b", 0.5, 0, 0.089], ["O", "4c", 0.2818, 0.7818, 0.5872], ["O", "8d", 0.0063, 0.6566, 0.5958], ["O", "8d", 0.0687, 0.8586, 0.6045], ["O", "8d", 0.0774, 0.2048, 0.0937]], "relaxed_in": "r²SCAN", "starting_structure": "a calculated one from the Materials Project"}, "ground_state": {"method": "r²SCAN", "program": "our DFT code", "energy_above_hull_meV_per_atom": 12, "magnetic_order": "none"}, "notes_on_the_results": {"notes": ["The highest energy at which Ba 5p holds most of the states is −10.61 eV, and the next band begins 5.35 eV above that."]}, "run_times": {"this_property": ["Our DFT code, r²SCAN single point with density of states, 2 runs (46 atoms, 54 k-points, 350-point k-mesh for the density of states): 2.7 to 3.0 min each on 16 vCPUs (AMD EPYC).", "Of these, the runs added for the analysis of the shells (methods run: r²SCAN) used 48 vCPU-minutes.", "Of these, the runs added for the analysis of the band edges (methods run: r²SCAN) used 43 vCPU-minutes.", "A calculation may also rest on runs that weren't added for it."]}}